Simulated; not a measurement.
{"formula": "Cd2UF8", "space_group": "I-42m", "property": "relaxed structure and formation energy", "method": {"name": "r²SCAN+U (U = 1 eV on uranium)", "program": "dft", "known_error": "On oxides and halides of Ce and uranium in our tests, it missed measured formation enthalpies by 0.04 eV per atom on average."}, "notes": ["A learned potential took the relaxation's first steps, and DFT finished it. No distortion of lower symmetry was looked for, except any that an order of spins or orbitals brings, so the crystal may be unstable against one.", "The values with spin–orbit coupling rest on a further run, with no atom moved and the spins started along c. All the others leave it out.", "The hull is built from a list of measured and predicted phases of these elements, in the same method. Most of those were relaxed by a learned potential and then loosely by DFT, which in a few left the potential's cell as it was.", "The energies of the metals with a U, and of O₂, F₂ and Cl₂, each have a shift that is fitted to measured formation enthalpies.", "In our tests on fluorides of Cr and Co, the method favoured the metal's higher valence by about 0.2 eV per metal atom, which bears on the energy above the hull.", "A label such as F1 counts that element's sites, in the structure's order.", "The formation energy is relative to hcp Cd, uranium's fitted energy and F₂'s fitted energy.", "Our list of phases has no other structure of this formula, so none was compared.", "The moments on uranium are the spins alone, without the orbital moment, which opposes the spin and is usually as large or larger. The real moments on uranium, and their order, may be quite different, or they may vanish.", "Uranium has no stable isotope, so this crystal is radioactive.", "The formation energy isn't corrected for spin–orbit coupling.", "In our tests on UO₂, CeO₂ and CeF₃, the gap in r²SCAN+U was about 1 to 3 eV too narrow (against the measured gaps in Chen and Kaltsoyannis, J. Phys. Chem. C 126, 11426, 2022; Lukens et al., Chemical Science, 2023; and Itoh et al., Journal of Luminescence, 2009).", "With spin–orbit coupling a gap in r²SCAN+U is usually too narrow, so it needn't be nearer the real one than the gap without.", "r²SCAN+U can choose the wrong magnetic order, or give one to a crystal that really has none."], "caution": "Some of these results are doubtful; see the notes after them.", "values": {"formation_energy_eV_per_atom": -3.166, "energy_above_hull_meV_per_atom": 33, "band_gap_eV": 1.79, "gap_is_direct": false, "least_direct_gap_eV": 1.86, "density_g_per_cm3": 6.29, "volume_Å3_per_atom": 14.75, "magnetic_order": "ferromagnetic", "kind_of_order_is_decided_in_this_method": false, "net_moment_μB_per_formula_unit": 2.0, "band_gap_with_spin_orbit_eV": 1.57, "dimensions_of_bonding": 3, "is_polar": false, "nearest_neighbours_Å": {"Cd–F": 2.17, "U–F": 2.18}, "neighbours": {"Cd": "6 F (2 at 2.17, 2 at 2.25 and 2 at 2.32 Å) [CdF₆ octahedron, angles 78 to 101°]", "U": "8 F (4 at 2.18 and 4 at 2.43 Å) [UF₈ triangular dodecahedron]", "F1": "2 Cd at 2.25 and 2.32 Å and 1 U at 2.43 Å", "F2": "1 Cd at 2.17 Å and 1 U at 2.18 Å"}, "shortest_distances_of_other_pairs_Å": {"Cd–U": 3.72}, "lowest_mixture_of_other_formulas": [{"formula": "CdUF6", "space_group": "P2_1/m", "share_of_atoms": 0.727, "formation_energy_eV_per_atom": -3.457, "structure_is_from": "our own calculations"}, {"formula": "CdF2", "space_group": "Fm-3m", "share_of_atoms": 0.273, "formation_energy_eV_per_atom": -2.509, "structure_is_from": "the Materials Project"}], "energy_above_that_mixture_meV_per_atom": 33}, "structure": {"cell": {"a": 5.287, "c": 11.604}, "sites": [["Cd", "4e", 0, 0, 0.3202], ["U", "2a", 0, 0, 0], ["F", "8i", 0.1896, 0.1896, 0.17], ["F", "8i", 0.2236, 0.2236, 0.44]], "relaxed_in": "r²SCAN+U (U = 1 eV on uranium)", "before_relaxation": {"source": "a calculated one, made by putting other elements into a structure from the Materials Project or the Crystallography Open Database and relaxing it with the learned potential PET-OMat", "space_group": "I-42m", "cell": {"a": 5.353, "c": 11.779}, "sites": [["Cd", "4e", 0, 0, 0.321], ["U", "2a", 0, 0, 0], ["F", "8i", 0.1869, 0.1869, 0.1685], ["F", "8i", 0.2264, 0.2264, 0.4401]]}}, "notes_on_the_results": {"notes": ["The lowest orders that were compared lie within 1 meV per magnetic atom of each other, so in this method the crystal would order only below about 10 K, if at all, unless other pairs of spins couple more strongly.", "Through its 6 F, Cd shares an edge with 1 U, and corners with 4 Cd (Cd–F–Cd 126°) and 4 U. Through its 8 F, U shares edges with 2 Cd, and corners with 8 Cd.", "The magnetic order is undecided, since the lowest states are too close to rank with confidence.", "An order of the f orbitals shifts atoms by up to 0.01 Å, which is averaged out in the structure that is given.", "Occupations of the f shells' natural orbitals, out of 1 for each spin, with U = 1 eV on uranium: U, majority 0.99 × 2, 0.08 × 3, 0.04 × 2 and minority 0.07, 0.06 × 2, 0.04 × 2, 0.03, 0.02. These 5f orbitals are found without spin–orbit coupling, which would mix them, so the real states are combinations of them.", "The electrons with a U may settle in several states, and this is the lowest that a search found in this cell. The orbitals with a U have less symmetry than the starting structure, and the atoms were free to follow.", "The band gap is indirect, from the zone-boundary point k = (0, 0, 1) to a point near k = (0.25, 0.24, 0). Both edges of the gap belong to the majority spin. The least direct gap within one spin lies at a point near k = (0.22, 0.2, 0.17). Here k is in the reciprocal axes of the conventional cell."]}, "run_times": {"relaxation_and_ground_state": ["r²SCAN+U single point, 12 runs: from 12 s (11 atoms, 60 k-points, light settings) to 87 s (11 atoms, 60 k-points, spin-polarised) on 4 vCPUs (Intel Xeon), summing to 8.9 min.", "r²SCAN+U single point (22 atoms, 36 k-points, spin-polarised, light settings): 20 s on 16 vCPUs (Intel Xeon).", "r²SCAN+U search for the lowest filling of the orbitals, 3 runs (11 atoms, 16 k-points, spin-polarised, light settings): 30 to 83 s each on 4 vCPUs (Intel Xeon), summing to 2.8 min.", "r²SCAN+U relaxation (11 atoms, 75 k-points, spin-polarised, 5 steps): 4.3 min on 4 vCPUs (Intel Xeon).", "r²SCAN+U relaxation, 5 runs (spin-polarised): from 76 s (11 atoms, 256 k-points, 2 steps) to 2.6 min (22 atoms, 128 k-points, 2 steps) on 16 vCPUs, summing to 9.2 min.", "r²SCAN+U single point with band energies, 3 runs (11 atoms, 256 k-points, spin-polarised): from 54 s (bands at 17 k-points) to 77 s (bands at 33 k-points) on 16 vCPUs (Intel Xeon), summing to 3.2 min.", "r²SCAN+U single point with band energies (11 atoms, 36 k-points, bands at 19 k-points, spin-polarised): 72 s on 4 vCPUs (Intel Xeon).", "r²SCAN+U+SOC single point with band energies, 2 runs (11 atoms, 36 k-points): 58 s (bands at 19 k-points) and 6.5 min (with a search for the band edges over many further k-points) on 16 vCPUs (Intel Xeon).", "Together these used 6.5 vCPU-hours."]}}